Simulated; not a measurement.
{"formula": "VPt6Zn", "space_group": "P4/mmm", "property": "altermagnetism and spin splitting", "method": {"name": "r²SCAN", "program": "dft", "known_error": "Its classing of a given order agreed with a second analysis for all 137 antiferromagnets in our tests, so it is as sure as the calculated order and structure."}, "notes": ["The values leave out spin–orbit coupling.", "The remaining notes are on the crystal's structure and ground state.", "r²SCAN can give a metal moments that are too large, or that the real one lacks, and can choose the wrong order."], "caution": "The crystal's structure or ground state is in some doubt; see the notes after the results.", "values": {"is_altermagnet": false, "largest_spin_moment_within_a_sphere_μB": 1.27}, "structure": {"cell": {"a": 3.895, "c": 7.763}, "sites": [["V", "1a", 0, 0, 0], ["Pt", "1c", 0.5, 0.5, 0], ["Pt", "1d", 0.5, 0.5, 0.5], ["Pt", "4i", 0, 0.5, 0.2458], ["Zn", "1b", 0, 0, 0.5]], "relaxed_in": "r²SCAN", "starting_structure": "a calculated one from the Alexandria database"}, "ground_state": {"method": "r²SCAN", "program": "dft", "energy_above_hull_meV_per_atom": 0, "magnetic_order": "antiferromagnetic", "kind_of_order_is_decided_in_this_method": false}, "notes_on_the_results": {"notes": ["In the calculated order, spins are parallel out to 5.51 Å, and opposed in all of the V–V pairs at 7.76 Å and in none at 7.79 Å. The real crystal's pattern can be another.", "It isn't an altermagnet, since a translation takes one spin's atoms to the other's, which makes the two spins' bands the same at every k-point. None of the orders that were searched is one.", "The remaining notes are on the crystal's structure and ground state.", "The magnetic order is undecided, since the lowest states are too close to rank with confidence."]}}